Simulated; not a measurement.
{"formula": "Zn2P2S6", "space_group": "C2/m", "property": "point defect", "of": {"defect": "Cl on S's site", "site": ["S", "8j", 0.2474, 0.3345, 0.2474]}, "method": {"name": "HSE06 supercell at one k-point, with the atoms held where r²SCAN+rVV10 left them after a search in PBEsol, and corrected for its size", "program": "VASP 6.6.1, with our DFT code for the band gap and the permittivities, and pydefect 0.10.1 for the correction"}, "notes": ["Charges from +1 to −1 were calculated, in a supercell of 50 atoms whose images lie 10.2 Å apart. There, at one mean-value k-point, away from Γ, VASP relaxed eleven defect structures with PBEsol, and then, with r²SCAN+rVV10, the best at each charge that the defect held. A relaxation stops, often at its first step in the second functional, once it is predicted to gain under 4 meV more in the first or 8 meV in the second, and that gain is counted. One that runs out of steps may have up to 50 meV left. The size correction (after Kumagai and Oba) uses a static permittivity of 5.0 to 18.0 by axis. Of two sites it is on the one that is lowest at a charge of +1, by 0.02 eV in PBEsol. Its other charges were started only there, and on another site its levels may differ.", "Only the nearest neighbours are listed, so longer bonds may be left out.", "The remaining notes are on the crystal's structure and ground state.", "The gap in r²SCAN+rVV10 is typically 20 to 30% too narrow, by our tests."], "caution": "Some of these results are doubtful; see the notes after them.", "values": {"host_band_gap_eV": 3.18, "stable_charges": [1, -1], "transition_levels": [{"charges": "+1/-1", "above_valence_band_eV": 1.7, "below_conduction_band_eV": 1.48}]}, "structure": {"cell": {"a": 5.946, "b": 10.297, "c": 6.758, "beta": 106.93}, "sites": [["Zn", "4g", 0, 0.1674, 0], ["P", "4i", 0.4434, 0, 0.8303], ["S", "4i", 0.2505, 0, 0.2462], ["S", "8j", 0.2474, 0.3345, 0.2474]], "relaxed_in": "r²SCAN+rVV10", "starting_structure": "a calculated one from the Materials Project"}, "ground_state": {"method": "r²SCAN+rVV10", "program": "our DFT code", "energy_above_hull_meV_per_atom": 0, "magnetic_order": "none"}, "notes_on_the_results": {"notes": ["VASP then ran HSE06 on three of the defect's structures and on the perfect cell, with the atoms held. Those are the states that were stable in r²SCAN or might become so, and the hybrid hasn't tested any other charge. The valence-band top is the perfect cell's highest level, moved by r²SCAN's step from its k-point to the true top, and the gap of 3.2 eV is HSE06's by our DFT code.", "As the Fermi level rises through the gap, the defect's charge goes from +1 to −1. (+1/−1) lies 1.70 eV above the valence-band top and 1.48 eV below the conduction-band bottom. It takes more than one electron at once (negative U), and there the charge 0 lies 0.32 eV higher.", "Counting from the valence-band top, the study from r²SCAN+rVV10's energies, in the same gap, has (+1/−1) at 1.67 eV.", "At a charge of +1, it has 1 P at 2.04 Å, where S had 1 P at 2.03 Å, and lies 0.4 Å off the site. At a charge of −1, it has 2 Zn at 2.36 to 2.41 Å and 1 P at 2.81 Å, where S had 1 P at 2.03 Å and 2 Zn at 2.55 Å, and lies 0.6 Å off the site.", "HSE06 often makes so wide a gap too narrow, by a few tenths of an eV or, in the widest, by over 2 eV, so levels may lie further from one edge or both than is given, and one just inside the true gap may be missed."], "on_the_method": {"known_error": "Twenty donors' levels were 0.13 eV from measured ones on average, but the eight deeper than 0.1 eV were 0.3 off and the worst 1.2."}}, "run_times": {"this_property": ["Our DFT code, r²SCAN single point, 2 runs (10 atoms): 4 s (48 k-points) and 12 s (192 k-points) on 4 vCPUs.", "Our DFT code, r²SCAN single point with band energies, 3 runs (10 atoms, 48 k-points): from 10 s (bands at 54 k-points) to 14 s (bands at 119 k-points) on 4 vCPUs, summing to 37 s.", "Our DFT code, HSE06 single point with band energies (10 atoms, 48 k-points, bands at 6 k-points): 75 s on 16 vCPUs (AMD EPYC).", "Our DFT code, r²SCAN single point with band energies (10 atoms, 100 k-points, bands at 4 k-points): 10 s on 4 vCPUs (AMD EPYC).", "Our DFT code, r²SCAN DFPT Γ-point phonons, permittivity and Born charges with their ground state (10 atoms, 84 k-points, further k-points of its own for the field's response): 5 s on one H100 GPU.", "pydefect, finite-size charge corrections, 12 runs: 2 to 4 s each on 4 vCPUs (AMD EPYC), summing to 34 s.", "Its runs, timed or not, include those on the perfect crystal, and the semilocal search for the defect's structures."]}}